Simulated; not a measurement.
{"formula": "Mg2SiO4", "space_group": "Imma", "property": "refractive index and optical absorption", "method": {"name": "r²SCAN by independent particles, moved to HSE06's gap, without excitons, local fields, phonons or spin–orbit coupling", "program": "dft", "known_error": "In our tests on 54 crystals with direct gaps over 1.2 eV, it missed the refractive index measured below the gap by 3% on average, while Abbe numbers were about a quarter too high, and absorption near the edge was often only half the measured."}, "notes": ["The onsets share the error of HSE06's gap. In our tests on 19 crystals other than halides to which it gave over 6 eV, HSE06 missed the measured gap, mostly an edge of absorption, by 0.65 eV on average, and was usually too narrow.", "The remaining notes are on the crystal's structure and ground state.", "The measured crystal that matches it was made under high pressure, and may be only metastable at normal pressure.", "A real form can lie above another if it is made at high pressure or temperature. DFT can also misrank two forms, as r²SCAN puts rutile above anatase, and hcp Co above bcc.", "The gap in r²SCAN is typically 20 to 30% too narrow, by our tests."], "values": {"refractive_index_at_long_wavelengths": 1.66, "electronic_permittivity": 2.75, "refractive_index_at_589_nm": 1.67, "refractive_index_at_589_nm_by_polarisation": {"along a": 1.67, "along b": 1.68, "along c": 1.67}, "birefringence_at_long_wavelengths": 0.009, "birefringence_at_589_nm": 0.01, "abbe_number": 80, "onset_of_direct_absorption_at_1_per_μm_eV": 6.82, "onset_above_band_gap_eV": 0.19, "onset_of_direct_absorption_at_10_per_μm_eV": 8.05, "direct_absorption_at_589_nm_per_μm": 0, "efficiency_of_an_ideal_solar_cell_0.5_μm_thick_by_direct_absorption_percent": 0.0}, "measured": ["Measured: refractive index 1.702 (beta, mean index of birefringent phase).", "Measured: refractive index 1.702 (β, polycrystal, at 589 nm, mean index, very fine-grained pseudo-isotropic sample).", "Measured on Mg2SiO4 (forsterite, Pnma): size of the birefringence 0.035 (at 589 nm, gamma minus alpha).", "Measured on Mg2SiO4 (forsterite, Pnma): size of the birefringence 0.035 (at 589 nm)."], "structure": {"cell": {"a": 5.701, "b": 11.438, "c": 8.249}, "sites": [["Mg", "4a", 0, 0, 0], ["Mg", "4e", 0, 0.25, 0.029], ["Mg", "8g", 0.25, 0.6276, 0.25], ["Si", "8h", 0, 0.1198, 0.3831], ["O", "4e", 0, 0.25, 0.2829], ["O", "4e", 0, 0.25, 0.7826], ["O", "8h", 0, 0.0098, 0.2553], ["O", "16j", 0.239, 0.1227, 0.4926]], "relaxed_in": "r²SCAN", "starting_structure": "a measured one from the Crystallography Open Database"}, "ground_state": {"method": "r²SCAN", "program": "dft", "energy_above_hull_meV_per_atom": 38, "magnetic_order": "none"}, "notes_on_the_results": {"notes": ["Every transition is moved up by 1.04 eV, which makes the least direct gap 6.64 eV, as in HSE06. That is also its band gap, to within 0.02 eV.", "The transition across r²SCAN's least direct gap, at Γ, is weak: its Kane energy 2|p|²/m is 0.72 eV, as a mean over polarisations (2.2 along a, 0.00 along b and 0.00 along c). The first transition at that point whose mean Kane energy is 1 eV or more lies 0.14 eV higher.", "Some polarisation reaches 1 per μm at 6.73 eV, and at 7.17 eV all of them do, a spread of 0.45 eV. By axis, it is first reached at 6.73 eV along a, 7.17 eV along b and 6.80 eV along c.", "Up to 14 eV, the mean ε₂, smoothed, has a peak of 3.6 at 13.6 eV.", "The remaining notes are on the crystal's structure and ground state.", "The crystal lies 38 meV per atom above another structure of this formula, a measured one (COD 9014297) in space group Pnma."]}, "run_times": {"this_property": ["HSE06 single point (28 atoms, 32 k-points): 59 s on 16 vCPUs (AMD EPYC).", "r²SCAN single point with independent-particle optics, 2 runs (28 atoms, 72 k-points): 22 s (1 k-point for the optics, 49 empty bands) and 6.9 min (71 empty bands) on 4 vCPUs (AMD EPYC).", "Together these used 45 vCPU-minutes."]}}